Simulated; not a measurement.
{"formula": "Rb2NbI2Cl4", "space_group": "Fmmm", "property": "magnetic ground state among collinear orders", "method": {"name": "r²SCAN+rVV10", "program": "dft", "known_error": "On insulators without a U in our tests, it told rightly whether a magnet has a net moment or is an antiferromagnet in 124 of 135, missed measured ordered moments by 0.4 μB on average, and gave an order to 9 of 22 that really have none. Its competing phases and elements may have used any of our builds. Put on one zero, their energies agreed within 0.13 meV per atom in nine of ten, but about one magnetic run in fifty ended in another state."}, "notes": ["The moments are spins alone, and a site's is that within a sphere whose radius is about 0.4 of its atom's shortest bond. That holds only a third to three quarters of a 4d or 5d ion's spin.", "The values with spin–orbit coupling rest on a further run, with no atom moved and the spins started along c. All the others leave it out.", "Without a U, the gap in r²SCAN+rVV10 of a compound with moments on an open d shell can be several times too narrow."], "caution": "Some of these results are doubtful; see the notes after them.", "structure": {"cell": {"a": 10.074, "b": 10.865, "c": 10.748}, "sites": [["Rb", "8f", 0.25, 0.25, 0.25], ["Nb", "4a", 0, 0, 0], ["I", "8i", 0, 0, 0.2632], ["Cl", "8g", 0.2354, 0, 0], ["Cl", "8h", 0, 0.2255, 0]], "relaxed_in": "r²SCAN+rVV10", "starting_structure": "a calculated one, made by putting other elements into a structure from the Materials Project or the Crystallography Open Database and relaxing it with the learned potential PET-OMat"}, "values": {"magnetic_order": "antiferromagnetic", "kind_of_order_is_decided_in_this_method": true, "net_moment_μB_per_formula_unit": 0.0, "site_moments_μB": {"Nb": [0.61, -0.61]}, "with_spin_orbit": {"sizes_of_spin_moments_μB": {"Nb": 0.61}}, "without_it_on_the_same_k_points": {"sizes_of_spin_moments_μB": {"Nb": 0.61}}, "list_of_orders": [{"order": "the ground state's order (spins opposed in none of the Nb–Nb pairs at 7.37 Å and all at 7.41 Å)", "energy_meV_per_magnetic_atom": -5.9}, {"order": "spins opposed in all of the Nb–Nb pairs at 7.37 Å and none at 7.41 Å", "energy_meV_per_magnetic_atom": -5.7}, {"order": "spins opposed in half of the Nb–Nb pairs at 7.37 Å and half at 7.41 Å", "energy_meV_per_magnetic_atom": -3.0}, {"order": "parallel spins", "energy_meV_per_magnetic_atom": 0}]}, "ground_state": {"method": "r²SCAN+rVV10", "program": "dft", "energy_above_hull_meV_per_atom": 17}, "notes_on_the_results": {"notes": ["By their coarse meshes of k-points, the list's energies can be several meV off.", "Spins are parallel out to 7.37 Å, and opposed in all of the Nb–Nb pairs at 7.41 Å and in all at 7.64 Å. The spins form alternating (010) layers, 5.4 Å apart. With its spins parallel, the net moment is 1.00 μB per formula unit, which counts the spin outside the spheres too.", "This is the lowest state found from six collinear starts. The list's distances and energies, per Nb, are from rougher runs with fewer k-points, on the structure relaxed from parallel spins. With the full k-points, and relaxed only where that promised a gain, this state lies 5.8 meV per Nb below parallel spins. Relaxing this order promised next to no gain, so its structure is the one to which the parallel start relaxed. The list leaves out further states, from +0.1 up."]}}